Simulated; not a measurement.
{"formula": "Eu2O2(SO4)", "space_group": "C2/c", "property": "sound speeds, the Debye temperature, and rough estimates of the thermal conductivity", "method": {"name": "Christoffel's equation for sound, starting from the crystal as relaxed in RPBE", "program": "dft", "run_in": "RPBE", "by_quantity": ["Debye temperature, longitudinal speed of sound, transverse speed of sound: RPBE, from the elastic constants"], "in_general": "The elastic constants, from strained cells in the ground state's own method, give the speeds and the Debye temperature. Cahill's model gives the conductivity of a glass, and Slack's formula a rough one for the crystal, with no scattering calculated and the anharmonicity guessed from Poisson's ratio. In our test on 51 measured crystals, with r²SCAN's elastic constants, Slack's was typically off by a factor of 2.6, either way. The ground state's own program gives the stresses. Our own scripts fit the elastic constants to them, and apply the published formulas.", "caveats": ["The ground state's runs didn't search the filling of the open d or f shell, so a state of lower energy, perhaps with a gap, may have been missed."]}, "caution": "Some of these results are doubtful; see the notes after them.", "structure": {"cell": {"a": 13.999, "b": 4.316, "c": 8.414, "beta": 107.99}, "sites": [["Eu", "8f", 0.1709, 0.0072, 0.0844], ["S", "4e", 0, 0.436, 0.25], ["O", "8f", 0.0004, 0.2313, 0.3954], ["O", "8f", 0.0929, 0.3706, 0.797], ["O", "8f", 0.2466, 0.4818, 0.6237]], "relaxed_in": "RPBE", "starting_structure": "a measured one from the Crystallography Open Database"}, "values": {"longitudinal_sound_speed_of_a_polycrystal_in_km/s": 4.56, "shear_sound_speed_of_a_polycrystal_in_km/s": 2.26, "Debye_mean_of_the_sound_speeds_in_km/s": 2.53, "highest_sound_speed_in_any_direction_in_km/s": 4.78, "lowest_sound_speed_in_any_direction_in_km/s": 1.95, "acoustic_impedance_of_a_polycrystal_in_MRayl": 27.1, "Debye_temperature_from_the_elastic_constants_in_K": 317, "least_lattice_thermal_conductivity_at_300_K_by_Cahill's_model_in_W/(m_K)": 0.82, "lattice_thermal_conductivity_at_300_K_by_Slack's_formula_in_W/(m_K)": null}, "notes_on_the_results": {"notes": ["Sound, from the elastic constants by the DFT code's RPBE: in a polycrystal 4.56 km/s lengthwise and 2.26 in shear, from a bulk modulus of 82.9 GPa, a shear modulus of 30.4 GPa and a density of 5.93 g/cm³. Its acoustic impedance is 27.1 MRayl.", "The three waves' speeds in km/s are 4.42, 2.16 and 1.97 along a; 4.72, 2.76 and 1.95 along b; 4.63, 2.74 and 2.31 along c. Over all directions they range from 1.95 to 4.78.", "Debye temperature: 317 K, from a mean speed of 2.53 km/s, which is over the single crystal's directions and weights the slowest waves most.", "Cahill's model gives 0.82 W/(m K) at 300 K for the conductivity that its lattice would have as a glass, which is roughly the least that it could have.", "In RPBE it is a metal, whose electrons carry and scatter heat, so Slack's estimate is left out.", "A strain moves atoms by up to 0.07 Å, so a constant may depend on the strain's size."]}, "run_times": {"this_calculation": ["RPBE relaxation in a fixed cell for the elastic constants, 9 runs (18 atoms, 1,008 k-points, spin-polarised): from 5.0 min (5 steps) to 52 min (7 steps) on 16 vCPUs, summing to 3.1 h.", "RPBE single point for the elastic constants (18 atoms, 1,008 k-points, spin-polarised): 2.7 min on 16 vCPUs (Intel Xeon).", "Together these used 50 vCPU-hours."]}}